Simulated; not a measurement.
{"formula": "Cs2UO2Cl4", "space_group": "C2/m", "property": "phonon spectrum", "method": {"name": "harmonic phonons by finite displacements in r²SCAN+rVV10", "program": "The DFT code for the forces and phonopy 4.13 for the interpolation, with our own scripts for the force constants and sums", "known_error": "In our tests of r²SCAN on insulators without moments, the highest optical frequency at Γ, without any longitudinal shift, was typically 1.3% from the measured one (91 crystals) and the entropy at 298 K 1.2% (62), with nine in ten within about 6 and 4%, but one soft polar mode was 30% too low."}, "notes": ["The force constants are from frozen waves at 6 distinct wavevectors, on a superlattice that is at least 11 Å across.", "The LO–TO splitting is from Born charges and ε∞ found by perturbation theory with r²SCAN.", "The optical frequencies at Γ are without the shift of the longitudinal modes.", "The sums over the modes are given whether or not the crystal survives to each temperature, and leave out anharmonicity and thermal expansion.", "An instability between the calculated wavevectors could be missed, as could a weak one to a uniform strain.", "The Debye temperature is that of a Debye spectrum with the same mean frequency, and can lie far from the usual one, which rests on the sound waves.", "The dispersion's lines are in the reciprocal axes of the conventional cell, and run from Γ up to the wave that doubles the primitive cell. A point with * is interpolated, which is least sure for the lowest branches, and can make a real mode imaginary. At ζ = 0 the longitudinal modes have their shift for that direction.", "Wavevectors q are in the reciprocal axes of the conventional cell.", "The vibrations are calculated without spin–orbit coupling, which can shift them with such heavy atoms.", "The remaining notes are on the crystal's structure and ground state.", "Where empty 5f levels set the gap, that in r²SCAN+rVV10 can be far narrower than a hybrid functional's, and we haven't tested it against measurement.", "With spin–orbit coupling a gap in r²SCAN+rVV10 is usually too narrow, so it needn't be nearer the real one than the gap without."], "values": {"has_imaginary_modes": false, "highest_frequency_cm-1": 938, "optical_frequencies_at_gamma_cm-1": [39, 49, 54, 59, 65, 71, 76, 88, 99, 112, 113, 117, 118, 131, 193, 201, 228, 238, 241, 250, 250, 265, 825, 906], "highest_longitudinal_frequency_at_gamma_cm-1": 938, "frequencies_at_zone_boundary_cm-1": {"q = (1/2, 1/2, 0)": [27, 31, 42, 43, 46, 53, 57, 64, 69, 80, 91, 97, 101, 117, 124, 125, 129, 195, 200, 236, 240, 242, 244, 264, 282, 827, 910], "q = (0, 0, 1/2)": [28, 35, 36, 44, 49, 50, 61, 62, 72, 81, 84, 96, 100, 113, 114, 130, 130, 195, 198, 233, 239, 242, 242, 266, 266, 830, 916], "q = (1, 0, 0)": [32, 34, 35, 51, 52, 60, 61, 62, 62, 73, 85, 88, 110, 113, 129, 130, 137, 191, 201, 226, 235, 239, 259, 266, 270, 832, 915], "q = (1/2, 1/2, 1/2)": [35, 35, 42, 44, 49, 57, 62, 62, 74, 77, 90, 97, 100, 107, 122, 123, 134, 193, 198, 235, 241, 246, 251, 262, 264, 832, 909], "q = (1, 0, 1/2)": [36, 38, 39, 42, 45, 56, 64, 70, 71, 74, 82, 90, 107, 109, 118, 136, 140, 192, 194, 231, 236, 238, 250, 271, 272, 837, 906]}, "dispersion_cm-1": {"(ζ, 0, 0)": {"ζ = 0": [0, 0, 0, 39, 49, 54, 59, 66, 76, 79, 88, 99, 113, 115, 117, 128, 131, 193, 201, 228, 238, 242, 250, 265, 267, 825, 926], "ζ = 1/2*": [18, 22, 35, 40, 51, 54, 58, 64, 72, 77, 85, 94, 113, 113, 124, 129, 134, 192, 201, 227, 236, 240, 255, 266, 268, 829, 921], "ζ = 1": [32, 34, 35, 51, 52, 60, 61, 62, 62, 73, 85, 88, 110, 113, 129, 130, 137, 191, 201, 226, 235, 239, 259, 266, 270, 832, 915]}, "(0, ζ, 0)": {"ζ = 0": [0, 0, 0, 39, 49, 59, 64, 65, 71, 76, 88, 99, 112, 117, 118, 122, 131, 193, 201, 228, 238, 241, 250, 265, 293, 825, 906], "ζ = 1/2*": [26, 33, 42, 42, 50, 53, 54, 68, 68, 80, 88, 96, 101, 121, 122, 125, 129, 194, 200, 236, 238, 239, 250, 263, 285, 827, 908], "ζ = 1": [32, 34, 35, 51, 52, 60, 61, 62, 62, 73, 85, 88, 110, 113, 129, 130, 137, 191, 201, 226, 235, 239, 259, 266, 270, 832, 915]}, "(0, 0, ζ)": {"ζ = 0": [0, 0, 0, 39, 49, 54, 59, 65, 76, 79, 88, 99, 113, 115, 117, 126, 131, 193, 201, 228, 238, 242, 250, 265, 268, 825, 924], "ζ = 1/4*": [16, 23, 36, 39, 49, 51, 56, 64, 76, 78, 90, 92, 111, 114, 115, 128, 131, 194, 199, 230, 239, 242, 247, 265, 267, 828, 920], "ζ = 1/2": [28, 35, 36, 44, 49, 50, 61, 62, 72, 81, 84, 96, 100, 113, 114, 130, 130, 195, 198, 233, 239, 242, 242, 266, 266, 830, 916]}}, "density_of_states": {"bin_width_cm-1": 50, "percent_of_modes": [18, 27, 19, 7, 13, 10, 0, 0, 0, 0, 0, 0, 0, 0, 0, 0, 4, 0, 4]}, "mean_frequency_cm-1": 183, "mean_frequency_by_element_cm-1": {"Cs": 57, "U": 129, "O": 402, "Cl": 149}, "debye_temperature_of_the_mean_frequency_K": 350, "widest_gap_cm-1": 532, "branch_groups": [{"branches": 17, "range_cm-1": [0, 140], "kinetic_energy_percent": {"Cl": 47, "Cs": 35, "U": 13}}, {"branches": 2, "range_cm-1": [191, 201], "kinetic_energy_percent": {"O": 77, "Cl": 23}}, {"branches": 6, "range_cm-1": [226, 293], "kinetic_energy_percent": {"Cl": 60, "O": 29, "U": 10}}, {"branches": 1, "range_cm-1": [825, 837], "kinetic_energy_percent": {"O": 100}}, {"branches": 1, "range_cm-1": [906, 938], "kinetic_energy_percent": {"O": 87, "U": 12}}], "zero_point_energy_meV_per_atom": 34.0, "vibrational_free_energy_meV_per_atom": {"50 K": 32, "100 K": 25, "200 K": -1, "298 K": -38, "600 K": -192, "1000 K": -455}, "vibrational_entropy_J_per_K_mol_atoms": {"50 K": 8.3, "100 K": 18.1, "200 K": 31.5, "298 K": 40.3, "600 K": 56.7, "1000 K": 69.2}, "isochoric_heat_capacity_J_per_K_mol_atoms": {"50 K": 11.0, "100 K": 17.1, "200 K": 21.2, "298 K": 22.6, "600 K": 24.1, "1000 K": 24.6}, "isochoric_specific_heat_at_298_K_J_per_g_K": 0.301, "mean_on_site_force_constant_N_per_m": {"Cs": 29, "U": 710, "O": 249, "Cl": 58}, "rms_displacement_along_one_axis_at_298_K_Å": {"Cs": 0.167, "U": 0.136, "O": 0.184, "Cl": 0.173}, "rms_displacement_along_one_axis_at_0_K_Å": {"Cs": 0.051, "U": 0.037, "O": 0.075, "Cl": 0.067}, "rms_displacement_by_axis_at_298_K_Å": {"Cs": {"a": 0.151, "b": 0.186, "c": 0.159}, "U": {"a": 0.13, "b": 0.142, "c": 0.136}, "O": {"a": 0.166, "b": 0.22, "c": 0.171}, "Cl": {"a": 0.169, "b": 0.165, "c": 0.174}}}, "measured": ["Measured: highest zone-centre phonon 922 cm⁻¹ (infrared spectroscopy)."], "structure": {"cell": {"a": 11.818, "b": 7.581, "c": 5.805, "beta": 101.41}, "sites": [["Cs", "4i", 0.3331, 0, 0.6756], ["U", "2a", 0, 0, 0], ["O", "4i", 0.1206, 0, 0.2394], ["Cl", "8j", 0.1009, 0.2543, 0.7945]], "relaxed_in": "r²SCAN+rVV10", "starting_structure": "a measured one from the Crystallography Open Database"}, "ground_state": {"method": "r²SCAN+rVV10", "program": "dft", "energy_above_hull_meV_per_atom": 0, "magnetic_order": "none"}, "notes_on_the_results": {"notes": ["The zone's boundary is listed only where a wave doubles the cell. The softest mode there has 44% of its kinetic energy on U, 32% on Cs and 17% on Cl."]}, "run_times": {"this_property": ["r²SCAN+rVV10 single point, 19 runs (9 atoms, 64 k-points): 16 to 23 s each on 4 vCPUs (AMD EPYC), summing to 6.2 min.", "r²SCAN+rVV10 single point, 57 runs (18 atoms, 32 k-points): 9 to 17 s each on 16 vCPUs (AMD EPYC), summing to 12 min.", "r²SCAN DFPT permittivity and Born charges with their ground state (9 atoms, 60 k-points, 72-point k-mesh for the field's response in a reduced basis, 480-point k-mesh for the sum of the electric susceptibility): 1.9 min on 16 vCPUs (AMD EPYC).", "phonopy, phonon spectrum and thermal properties from given force constants (9 atoms): 2 s on 4 vCPUs (AMD EPYC).", "phonopy, phonon density of states from given force constants (9 atoms): 2 s on 4 vCPUs (AMD EPYC).", "phonopy, phonon dispersion from given force constants (9 atoms): 1 s on 4 vCPUs (AMD EPYC).", "Together these used 4.1 vCPU-hours."]}}